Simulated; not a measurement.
{"title": "On bare bixbyite In₂O₃(111), one In atom takes 1 CH₃COO", "sort": "removal by an acid", "process": "A model of a step in thermal atomic layer etching. Materials and reagents are varied systematically, so this pair needn't be a known or workable etch.", "surface": "bare bixbyite In₂O₃(111). The reacting atom is one of the top In atoms, chosen for its low coordination. It starts with 5 O as neighbours.", "notation": "Each energy is that of its equation's right side less the left, so it's negative where energy is released. What isn't in square brackets is a gas.", "series": [{"series": "On oxides, a metal atom takes 1 CH₃COO", "what_changes": "the surface", "here": "bare bixbyite In₂O₃(111)"}, {"series": "On the (111) face of a bixbyite oxide, a metal atom takes 1 CH₃COO", "what_changes": "the compound", "here": "In₂O₃"}, {"series": "On bare bixbyite In₂O₃(111), one In atom takes 1 of an anionic ligand", "what_changes": "the ligand", "here": "CH₃COO"}, {"series": "On bare bixbyite In₂O₃(111), one In atom takes one CH₃COO after another", "what_changes": "their number", "here": 1}], "method": {"slab": "The slab was cut from the bulk crystal, with 3 trilayers, of which the lowest is held. Its back is bare and relaxed. For this record DFT relaxed all but the 40 held atoms of the slab's 120 (In₄₈O₇₂), in a periodic cell of 14.32 by 14.32 Å at 120° (1.78 nm²) that is 27.5 Å high.", "dft": "Plane-wave PAW DFT in our DFT code, with a cutoff of 570 eV (around which the plane waves fade out), the Γ point alone, Gaussian smearing of 0.02 eV and a dipole correction. Each gas is one molecule in a box, at the same cutoff. Structures were converged on r²SCAN+rVV10's own forces, to 0.03 eV/Å unless a doubt says otherwise, by our optimiser, in which a learned potential only chooses the next point. Each energy is then a single point with a search for lower electronic states, magnetic ones included. The values in HSE06-D3(BJ), rev-vdW-DF2, RPBE and ωB97M-V are such single points on r²SCAN+rVV10's structures, and not those methods' own minima or saddles. RPBE has no dispersion term, so can put a state that dispersion binds, as it does a large adsorbed molecule, far too high.", "search": "Each changed surface was searched with the potential PET-MAD-S 1.6, learned from r²SCAN without spin, with D3(BJ) added, in 432 relaxations from random starts, short hot dynamics, ligands placed anew, hops of anions and hops of protons. Only forms in which every ligand is whole and bonded to the reacting atom, and no other metal atom has moved by over 1.6 Å, were counted. Those counts include a deeper search, from new starts and with more moves of anions, for the surface with 1 CH₃COO on its In atom and 1 H on its O atoms. Molecules' shapes and spins were searched with the learned potential OrbMol-v2. DFT relaxed the lowest one or few of each, and its own lowest is given. A lower form may exist."}, "known_errors": ["This sort missed our check against whether acetylacetone etches oxide powders continuously, a little or not at all, which tests only an order. Over 9 cases, the energy of an atom's whole removal from one flat face in r²SCAN+rVV10 put 7 of 20 like pairs (35%) in the measured order, where the mark was 75% and chance gives 50%. So these energies alone don't tell which oxides an acid etches. No other acid was tested. Split afterwards, 4 of 6 pairs of one valence were right, but only 3 of the other 14. The likely reason is that these energies lack the entropy of the gas that is used up, and so favour a metal that takes more ligands.", "A search with twice the effort and another seed led DFT to a form of one of the changed surfaces over 0.1 eV lower in 11 of 46 repeated cases (by up to 1.33 eV). Those repeats were made without any deeper search. On halides, slabs with 1.5 to 2.1 times the atoms changed 12 cases' energies by 0.076 eV on average (2.1% of their mean size), and by at most 0.22. VASP, on the same structures and where it found the same total moments, changed 26 cases' energies by 0.035 eV on average (1.3% of their mean size), and by at most 0.18. A finer k-mesh changed 24 cases' energies by 0.007 eV on average (0.2% of their mean size), and by at most 0.08.", "With two or more ligands on the atom, one search alone can miss a far lower form. ", "Molecules and crystals passed our check of the changes between like cases, against measured or tabulated enthalpies, which include the vibrations that these energies lack. r²SCAN+rVV10's mean errors, with their shares of the enthalpies' mean size, were 0.17 eV (5%) for 19 sublimations of halides, 0.10 eV (9%) for 13 gaseous dimers and adducts, 0.31 eV (33%) for 9 gas reactions that each exchange two to four F for Cl (half of it from InF₃ alone) and 0.33 eV (35%) for 4 reactions that form gaseous acetylacetonates. In the first two groups its values mostly lie above the enthalpies. On r²SCAN+rVV10's structures the four shares were 4, 8, 50 and 52% in HSE06-D3(BJ); 11, 10, 39 and 46% in rev-vdW-DF2; 43, 42, 41 and 53% in RPBE; 4, 5, 35 and 24% in ωB97M-V.", "Energies are electronic ones, extrapolated to no smearing, with no zero-point, thermal or entropy terms and no spin–orbit coupling. They hold for this slab and coverage, and the slab's size wasn't varied for this case.", "These are differences between minima. No barrier was calculated, nor any decomposition of the ligands, and each gas is the one written molecule, though some would condense or form larger ones."], "values": [{"quantity": "energy to take up the last ligand from its acid", "definition": "[the starting surface] + CH₃COOH → [the surface with 1 CH₃COO on its In atom and 1 H on its O atoms]", "eV": {"r²SCAN+rVV10": -2.26, "HSE06-D3(BJ)": -2.17, "rev-vdW-DF2": -1.79, "RPBE": -1.01, "ωB97M-V": -2.3}, "agreement": "The 4 methods with dispersion agree on the sign, and span 0.51 eV, or 23% of r²SCAN+rVV10's value. RPBE, without dispersion, has the same sign as r²SCAN+rVV10."}], "notes": ["In the search for the surface with 1 CH₃COO on its In atom and 1 H on its O atoms, the learned potential met a form 0.41 eV below its own lowest, in which a ligand was no longer bonded to the reacting atom, and which DFT didn't calculate. That form was passed over, so the state may be metastable."], "states": {"about": "All of these are r²SCAN+rVV10's, unless a key names another method. An atom's number is its place in the cell, and a bonded neighbour is any atom within about 1.3 times the sum of the covalent radii. A slab's gap and edges are those of the whole thin slab at its k-points, surface states and underside included, so they aren't the material's own. The dipole is the whole cell's, and is positive where its positive end is on top. Numbers differ from state to state. Positions are those of the reacting atom, its ligands and their bonded neighbours, or of the atoms around a vacancy, with the vacuum along +z.", "each": [{"state": "the starting surface", "formula": "In₄₈O₇₂", "bonded_neighbours_Å": {"In107": "O116 2.10, O78 2.13, O109 2.13, O110 2.15, O89 2.30"}, "bonds_that_tie_it_to_the_surface_Å": {"In107": [2.1, 2.13, 2.13, 2.15, 2.3]}, "bader_charges_e": {"In107": 1.91}, "gap_eV": {"r²SCAN+rVV10": 1.42, "HSE06-D3(BJ)": 2.39}, "band_edges_from_the_vacuum_eV": {"r²SCAN+rVV10": {"highest_filled": -6.51, "lowest_empty": -5.09}, "HSE06-D3(BJ)": {"highest_filled": -7.19, "lowest_empty": -4.8}}, "dipole_e_Å": 0.0, "positions_Å": "O78 5.51 3.12 10.99; O89 3.23 4.23 12.35; In107 5.17 3.21 13.09; O109 6.97 2.15 13.48; O110 5.53 5.29 13.48; O116 3.66 1.83 13.58"}, {"state": "the surface with 1 CH₃COO on its In atom and 1 H on its O atoms", "formula": "In₄₈C₂H₄O₇₄", "other_starts_relaxed_by_dft_lie_higher_by_eV": [0.09, 0.12, 0.37], "bonded_neighbours_Å": {"In107": "O116 2.10, O110 2.15, O109 2.16, O78 2.22, O121 2.29, O89 2.33", "H128": "O119 0.96"}, "bonds_that_tie_it_to_the_surface_Å": {"In107": [2.1, 2.15, 2.16, 2.22, 2.33]}, "ligands'_bonds_to_metal_atoms_Å": ["CH₃COO: O121–In107 2.29, O124–In105 2.18"], "rise_from_its_starting_place_Å": 0.12, "bader_charges_e": {"In107": 1.99, "O121": -1.26, "O124": -1.28, "sum over the ligands": -0.74}, "gap_eV": {"r²SCAN+rVV10": 1.47, "HSE06-D3(BJ)": 2.46}, "band_edges_from_the_vacuum_eV": {"r²SCAN+rVV10": {"highest_filled": -6.2, "lowest_empty": -4.73}, "HSE06-D3(BJ)": {"highest_filled": -6.91, "lowest_empty": -4.45}}, "dipole_e_Å": 0.31, "positions_Å": "O78 5.54 3.11 11.03; O89 3.26 4.26 12.28; In105 1.89 2.81 13.06; In107 5.15 3.26 13.21; O109 6.98 2.16 13.51; O110 5.58 5.37 13.35; O116 3.71 1.75 13.40; O119 -0.05 1.95 14.03; O121 4.26 3.80 15.25; C122 3.09 3.92 15.67; C123 2.89 4.25 17.13; O124 2.01 3.80 14.99; H125 2.22 5.11 17.23; H126 3.84 4.46 17.61; H127 2.41 3.41 17.62; H128 -0.08 2.03 14.99"}, {"state": "CH₃COOH", "formula": "C₂H₄O₂", "bonded_neighbours_Å": {"H1": "O2 0.97"}, "bader_charges_e": {"H1": 0.59, "O5": -1.23}}]}, "run_times": ["r²SCAN+rVV10 relaxation in our DFT code, with the learned potential PET-MAD choosing the steps, 5 runs (120 to 128 atoms): 43 to 206 s each on 16 vCPUs (AMD EPYC, Intel Xeon).", "r²SCAN+rVV10 single point in our DFT code, with a search for lower electronic states, 5 runs (120 to 128 atoms): 70 to 218 s each on 16 vCPUs (AMD EPYC, Intel Xeon).", "search for low forms with the learned potential PET-MAD and D3(BJ), 3 runs (122 to 128 atoms): 1,294 to 2,094 s each on 16 vCPUs (AMD EPYC).", "search for low forms with the learned potential PET-MAD and D3(BJ), 2 runs (120 to 122 atoms): 1,525 to 2,192 s each on 32 vCPUs (AMD EPYC).", "rev-vdW-DF2 single point in our DFT code, with a search for lower electronic states, 2 runs (120 to 128 atoms): 56 to 176 s each on 16 vCPUs (AMD EPYC, AMD EPYC 9755).", "RPBE single point in our DFT code, with a search for lower electronic states, 2 runs (120 to 128 atoms): 35 to 50 s each on 16 vCPUs (AMD EPYC).", "HSE06-D3(BJ) single point in our DFT code, with a search for lower electronic states (120 atoms): 15 s on one H100.", "ωB97M-V single point in our DFT code, with a search for lower electronic states (120 atoms): 31 s on one H200.", "HSE06-D3(BJ) single point in our DFT code, with a search for lower electronic states (128 atoms): 916 s on 16 vCPUs (Intel Xeon).", "ωB97M-V single point in our DFT code, with a search for lower electronic states (128 atoms): 1,339 s on 16 vCPUs (AMD EPYC).", "search for a molecule's low forms with the learned potential OrbMol-v2 (8 atoms): 14 s on 8 vCPUs (Intel Xeon).", "r²SCAN+rVV10 relaxation of a molecule in our DFT code, with the learned potential OrbMol-v2 choosing the steps (8 atoms): 18 s on 16 vCPUs (AMD EPYC).", "r²SCAN+rVV10 single point of a molecule in our DFT code, with a search for lower electronic states (8 atoms): 40 s on 8 vCPUs (AMD EPYC).", "rev-vdW-DF2 single point of a molecule in our DFT code, with a search for lower electronic states (8 atoms): 25 s on 8 vCPUs (AMD EPYC).", "RPBE single point of a molecule in our DFT code, with a search for lower electronic states (8 atoms): 12 s on 8 vCPUs (AMD EPYC).", "HSE06-D3(BJ) single point of a molecule in our DFT code, with a search for lower electronic states (8 atoms): 28 s on 8 vCPUs (AMD EPYC).", "ωB97M-V single point of a molecule in our DFT code, with a search for lower electronic states (8 atoms): 117 s on 8 vCPUs (AMD EPYC)."]}